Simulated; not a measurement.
{"material": "CoAl(110) on W-ended W₂B(001) (CuAl₂ structure)", "family": "metal films on borides", "design": {"metal": "CoAl(110)", "substrate": "W2B(001):W"}, "interface": "CoAl(110) on W-ended W₂B(001) (CuAl₂ structure)", "metal_structure": "caesium chloride", "model": "A clean film on a clean face, at 0 K. It is strained to a common cell with at least six of its atoms to a layer, and never to a smaller one or a multiple of that, even where the two lattices match, so it usually meets the face at many different sites. The work of adhesion is the work to part them, or twice the metal's surface energy if that is less. The contact angle follows from it by the Young–Dupré equation.", "method": "r²SCAN+rVV10 with PAW at 450 eV, in the DFT code. The learned potential PET-MAD searched for the face's reconstruction and the film's placing, and DFT relaxed the lowest that it found, with the ceramic's lower half held and the film's outer layers rigid. There is no dipole correction. Each material's crystal and surface energy, and an insulator's band edges, were calculated once beforehand, and aren't among this design's timed runs.", "check_against_measurements": {"summary": "The work of adhesion was compared with published wetting, mostly read at second hand (Samsonov 1973, Passerone 2006 and 2007, and others). Nearly all is of liquid drops, whose works were divided by 0.78, the median ratio of the liquids' measured tensions to the calculated surface energies. On 18 pairs, changes were 1.21 J/m² off, against 1.36 for predicting none. All 18 were calculated to wet fully, though 13 were measured at over 90°, perhaps on oxidised faces. Each value is then twice the metal's surface energy, whatever the substrate. With one disputed pair, Cu on TiB₂, the method is no better than predicting no change. The height is unchecked. Those pairs are all on TiB₂, ZrB₂ and HfB₂, so the other borides are unchecked, as are films of Sb, Bi and compounds.", "properties": {"work of adhesion": {"bar": "missed, with an error in a change of 1.21 J/m² where at most 0.45 was allowed, and 55% of signs right where 80% were needed", "least_change_taken_as_resolved": "1.3 J/m²"}}}, "warnings": ["This face's ending names its highest atoms, or an ionic crystal's highest cation, which needn't make up its whole outer plane.", "The film is perfectly ordered, and none of its elements is let gather at a face. Its contact angle is only formal."], "work_of_adhesion_J_per_m2": 5.05, "work_to_part_J_per_m2": 5.05, "work_to_part_before_sides_relax_J_per_m2": 5.49, "work_to_part_by_PET_MAD_J_per_m2": 4.68, "given_back_as_sides_relax_J_per_m2": {"film": 0.25, "ceramic": 0.18}, "contact_angle_degrees": 27, "metal_surface_energy_J_per_m2": 2.67, "ceramic_surface_energy_mean_of_both_faces_J_per_m2": 3.58, "first_layer_above_highest_ceramic_atom_angstrom": 2.18, "first_layer_to_nearest_ceramic_atom": {"Al–W": {"least_angstrom": 2.63, "mean_angstrom": 2.7, "film_atoms": 8, "film_atoms_near_the_least": 8, "near_means_within_angstrom": 0.35}, "Al–B": {"least_angstrom": 3.35, "mean_angstrom": 3.72, "film_atoms": 8, "film_atoms_near_the_least": 4, "near_means_within_angstrom": 0.35}, "Co–W": {"least_angstrom": 2.37, "mean_angstrom": 2.39, "film_atoms": 8, "film_atoms_near_the_least": 8, "near_means_within_angstrom": 0.35}, "Co–B": {"least_angstrom": 3.7, "mean_angstrom": 3.74, "film_atoms": 8, "film_atoms_near_the_least": 8, "near_means_within_angstrom": 0.35}}, "in_the_top_angstrom_of_a_cell_of_the_bare_face": "4 W and 1 B", "area_angstrom2": 92.4, "film_principal_strains": [0.0447, -0.015], "angle_as_laid_between_film_shortest_in_plane_bond_and_face_shortest_repeat_degrees": 33.7, "k_mesh": [5, 2, 1], "crystals": ["W₂B is indexed in I4/mcm, with a = 5.551 Å, c = 4.748 Å, as DFT relaxed it. It started from the Crystallography Open Database's entry 1511333, which PET-MAD relaxed first.", "CoAl is indexed in Pm-3m, with a = 2.818 Å, as DFT relaxed it. It started from the Materials Project's entry mp-284, which PET-MAD relaxed first."], "structure_relaxed_by_PET_MAD": {"cell_angstrom": [[5.551, 0.0, 0.0], [0.0, 16.652, 0.0], [0.0, 0.0, 27.08]], "elements": ["W", "W", "W", "W", "W", "W", "W", "W", "W", "W", "W", "W", "B", "B", "B", "B", "B", "B", "W", "W", "W", "W", "W", "W", "W", "W", "W", "W", "W", "W", "B", "B", "B", "B", "B", "B", "W", "W", "W", "W", "W", "W", "W", "W", "W", "W", "W", "W", "B", "B", "B", "B", "B", "B", "W", "W", "W", "W", "W", "W", "W", "W", "W", "W", "W", "W", "B", "B", "B", "B", "B", "B", "Al", "Al", "Al", "Al", "Al", "Al", "Al", "Al", "Co", "Co", "Co", "Co", "Co", "Co", "Co", "Co", "Al", "Al", "Al", "Al", "Al", "Al", "Al", "Al", "Co", "Co", "Co", "Co", "Co", "Co", "Co", "Co", "Al", "Al", "Al", "Al", "Al", "Al", "Al", "Al", "Co", "Co", "Co", "Co", "Co", "Co", "Co", "Co", "Al", "Al", "Al", "Al", "Al", "Al", "Al", "Al", "Co", "Co", "Co", "Co", "Co", "Co", "Co", "Co"], "positions_angstrom": [[4.722, 14.78, 13.377], [4.49, 3.742, 13.365], [4.474, 9.341, 13.32], [1.074, 12.866, 13.321], [1.063, 1.809, 13.366], [0.826, 7.423, 13.378], [1.944, 15.746, 13.377], [1.694, 4.538, 13.321], [1.714, 10.133, 13.368], [3.832, 12.066, 13.366], [3.843, 1.016, 13.319], [3.601, 6.452, 13.377], [2.846, 13.9, 12.204], [2.774, 2.777, 12.158], [2.703, 8.301, 12.206], [0.07, 16.628, 12.208], [-0.072, 5.575, 12.201], [-0.0, 11.102, 12.161], [1.857, 12.045, 10.981], [1.875, 0.933, 10.974], [1.779, 6.499, 11.0], [3.772, 15.707, 11.004], [3.673, 4.62, 10.977], [3.692, 10.163, 10.983], [4.649, 12.945, 10.977], [4.63, 1.833, 10.983], [4.552, 7.38, 11.003], [0.995, 14.825, 11.001], [0.916, 3.718, 10.98], [0.897, 9.259, 10.976], [0.022, -0.002, 9.797], [-0.022, 5.552, 9.801], [0.0, 11.101, 9.792], [2.796, 13.878, 9.8], [2.775, 2.774, 9.794], [2.753, 8.324, 9.798], [4.608, 14.82, 8.586], [4.608, 3.718, 8.586], [4.608, 9.269, 8.586], [0.943, 12.934, 8.586], [0.943, 1.833, 8.586], [0.943, 7.384, 8.586], [1.833, 15.71, 8.586], [1.833, 4.608, 8.586], [1.833, 10.159, 8.586], [3.718, 12.044, 8.586], [3.718, 0.943, 8.586], [3.718, 6.494, 8.586], [2.775, 13.877, 7.439], [2.775, 2.775, 7.439], [2.775, 8.326, 7.439], [0.0, 0.0, 7.448], [0.0, 5.551, 7.448], [0.0, 11.102, 7.448], [1.818, 12.063, 6.24], [1.818, 0.961, 6.24], [1.818, 6.512, 6.24], [3.733, 15.691, 6.24], [3.733, 4.589, 6.24], [3.733, 10.14, 6.24], [4.59, 12.92, 6.24], [4.59, 1.819, 6.24], [4.59, 7.369, 6.24], [0.961, 14.834, 6.24], [0.961, 3.732, 6.24], [0.961, 9.283, 6.24], [0.0, 16.652, 5.51], [0.0, 5.55, 5.51], [0.0, 11.101, 5.51], [2.776, 13.877, 5.5], [2.776, 2.775, 5.5], [2.776, 8.326, 5.5], [5.473, 17.265, 15.569], [5.385, 13.143, 15.618], [5.707, 9.059, 15.62], [5.618, 21.59, 15.572], [2.61, 17.382, 15.62], [2.699, 13.264, 15.569], [2.843, 8.937, 15.572], [2.932, 21.47, 15.619], [4.179, 19.361, 15.558], [3.962, 15.389, 15.555], [4.134, 11.035, 15.557], [4.359, 7.066, 15.55], [6.913, 19.494, 15.555], [6.735, 15.138, 15.552], [6.954, 11.168, 15.558], [7.134, 6.811, 15.552], [5.546, 19.426, 17.581], [5.466, 15.261, 17.596], [5.544, 11.1, 17.574], [5.625, 6.939, 17.597], [2.77, 19.426, 17.574], [2.69, 15.266, 17.596], [2.769, 11.1, 17.582], [2.85, 6.935, 17.596], [4.113, 17.344, 17.615], [4.103, 13.192, 17.605], [4.205, 9.018, 17.615], [4.214, 21.517, 17.605], [6.878, 17.336, 17.605], [6.888, 13.183, 17.615], [6.99, 9.01, 17.605], [6.981, 21.51, 17.615], [5.546, 17.345, 19.587], [5.546, 13.182, 19.587], [5.546, 9.019, 19.587], [5.546, 21.508, 19.587], [2.771, 17.345, 19.587], [2.771, 13.182, 19.587], [2.771, 9.019, 19.587], [2.771, 21.508, 19.587], [4.158, 19.426, 19.587], [4.158, 15.263, 19.587], [4.158, 11.1, 19.587], [4.158, 6.937, 19.587], [6.934, 19.426, 19.587], [6.934, 15.263, 19.587], [6.934, 11.1, 19.587], [6.934, 6.937, 19.587], [5.546, 19.426, 21.58], [5.546, 15.263, 21.58], [5.546, 11.1, 21.58], [5.546, 6.937, 21.58], [2.771, 19.426, 21.58], [2.771, 15.263, 21.58], [2.771, 11.1, 21.58], [2.771, 6.937, 21.58], [4.158, 17.345, 21.58], [4.158, 13.182, 21.58], [4.158, 9.019, 21.58], [4.158, 21.508, 21.58], [6.934, 17.345, 21.58], [6.934, 13.182, 21.58], [6.934, 9.019, 21.58], [6.934, 21.508, 21.58]]}, "structure_relaxed_by_DFT": {"cell_angstrom": [[5.551, 0.0, 0.0], [0.0, 16.652, 0.0], [0.0, 0.0, 27.08]], "elements": ["W", "W", "W", "W", "W", "W", "W", "W", "W", "W", "W", "W", "B", "B", "B", "B", "B", "B", "W", "W", "W", "W", "W", "W", "W", "W", "W", "W", "W", "W", "B", "B", "B", "B", "B", "B", "W", "W", "W", "W", "W", "W", "W", "W", "W", "W", "W", "W", "B", "B", "B", "B", "B", "B", "W", "W", "W", "W", "W", "W", "W", "W", "W", "W", "W", "W", "B", "B", "B", "B", "B", "B", "Al", "Al", "Al", "Al", "Al", "Al", "Al", "Al", "Co", "Co", "Co", "Co", "Co", "Co", "Co", "Co", "Al", "Al", "Al", "Al", "Al", "Al", "Al", "Al", "Co", "Co", "Co", "Co", "Co", "Co", "Co", "Co", "Al", "Al", "Al", "Al", "Al", "Al", "Al", "Al", "Co", "Co", "Co", "Co", "Co", "Co", "Co", "Co", "Al", "Al", "Al", "Al", "Al", "Al", "Al", "Al", "Co", "Co", "Co", "Co", "Co", "Co", "Co", "Co"], "positions_angstrom": [[4.754, 14.782, 13.368], [4.458, 3.702, 13.338], [4.487, 9.345, 13.294], [1.06, 12.857, 13.293], [1.089, 1.846, 13.34], [0.794, 7.419, 13.367], [1.98, 15.744, 13.367], [1.714, 4.528, 13.293], [1.688, 10.171, 13.34], [3.864, 12.03, 13.34], [3.836, 1.018, 13.293], [3.571, 6.454, 13.367], [2.865, 13.897, 12.242], [2.775, 2.773, 12.076], [2.685, 8.303, 12.242], [0.089, 16.63, 12.243], [-0.09, 5.571, 12.245], [0.0, 11.1, 12.085], [1.864, 12.068, 10.959], [1.865, 0.922, 10.948], [1.758, 6.502, 10.988], [3.792, 15.7, 10.987], [3.683, 4.626, 10.948], [3.686, 10.133, 10.958], [4.643, 12.951, 10.949], [4.642, 1.805, 10.958], [4.534, 7.374, 10.989], [1.016, 14.828, 10.987], [0.909, 3.743, 10.959], [0.908, 9.25, 10.949], [0.024, -0.015, 9.768], [-0.024, 5.565, 9.767], [-0.0, 11.101, 9.813], [2.799, 13.89, 9.77], [2.775, 2.774, 9.822], [2.751, 8.312, 9.771], [4.608, 14.82, 8.586], [4.608, 3.718, 8.586], [4.608, 9.269, 8.586], [0.943, 12.934, 8.586], [0.943, 1.833, 8.586], [0.943, 7.384, 8.586], [1.833, 15.71, 8.586], [1.833, 4.608, 8.586], [1.833, 10.159, 8.586], [3.718, 12.044, 8.586], [3.718, 0.943, 8.586], [3.718, 6.494, 8.586], [2.775, 13.877, 7.439], [2.775, 2.775, 7.439], [2.775, 8.326, 7.439], [0.0, 0.0, 7.448], [0.0, 5.551, 7.448], [0.0, 11.102, 7.448], [1.818, 12.063, 6.24], [1.818, 0.961, 6.24], [1.818, 6.512, 6.24], [3.733, 15.691, 6.24], [3.733, 4.589, 6.24], [3.733, 10.14, 6.24], [4.59, 12.92, 6.24], [4.59, 1.819, 6.24], [4.59, 7.369, 6.24], [0.961, 14.834, 6.24], [0.961, 3.732, 6.24], [0.961, 9.283, 6.24], [0.0, 16.652, 5.51], [0.0, 5.55, 5.51], [0.0, 11.101, 5.51], [2.776, 13.877, 5.5], [2.776, 2.775, 5.5], [2.776, 8.326, 5.5], [5.474, 17.271, 15.535], [5.398, 13.165, 15.606], [5.699, 9.037, 15.606], [5.622, 21.583, 15.533], [2.623, 17.363, 15.605], [2.699, 13.256, 15.534], [2.847, 8.944, 15.534], [2.924, 21.491, 15.606], [4.157, 19.365, 15.516], [3.988, 15.368, 15.529], [4.162, 11.039, 15.517], [4.334, 7.042, 15.529], [6.938, 19.489, 15.517], [6.763, 15.16, 15.529], [6.932, 11.163, 15.517], [7.109, 6.833, 15.529], [5.548, 19.427, 17.537], [5.474, 15.262, 17.565], [5.548, 11.101, 17.555], [5.622, 6.94, 17.565], [2.772, 19.427, 17.555], [2.699, 15.266, 17.565], [2.772, 11.101, 17.538], [2.846, 6.936, 17.565], [4.118, 17.348, 17.57], [4.101, 13.182, 17.565], [4.202, 9.021, 17.57], [4.22, 21.509, 17.565], [6.876, 17.346, 17.564], [6.893, 13.18, 17.57], [6.995, 9.02, 17.565], [6.978, 21.507, 17.569], [5.548, 17.346, 19.549], [5.548, 13.183, 19.549], [5.548, 9.02, 19.549], [5.548, 21.509, 19.549], [2.772, 17.346, 19.549], [2.772, 13.183, 19.549], [2.772, 9.02, 19.549], [2.772, 21.509, 19.549], [4.16, 19.427, 19.549], [4.16, 15.264, 19.549], [4.16, 11.101, 19.549], [4.16, 6.938, 19.549], [6.935, 19.427, 19.549], [6.935, 15.264, 19.549], [6.935, 11.101, 19.549], [6.935, 6.938, 19.549], [5.548, 19.427, 21.542], [5.548, 15.264, 21.542], [5.548, 11.101, 21.542], [5.548, 6.938, 21.542], [2.772, 19.427, 21.542], [2.772, 15.264, 21.542], [2.772, 11.101, 21.542], [2.772, 6.938, 21.542], [4.16, 17.346, 21.542], [4.16, 13.183, 21.542], [4.16, 9.02, 21.542], [4.16, 21.509, 21.542], [6.935, 17.346, 21.542], [6.935, 13.183, 21.542], [6.935, 9.02, 21.542], [6.935, 21.509, 21.542]]}, "run_times": ["search of a film's placings with PET-MAD (136 atoms): 88 s on 16 vCPUs (AMD EPYC).", "r²SCAN+rVV10 relaxation of a slab, 5 runs (64 to 136 atoms): 94 to 988 s each on 16 vCPUs (AMD EPYC, Intel Xeon)."]}